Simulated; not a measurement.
{"molecule": "Si(vinyl)Cl", "what": "The cross section and rate for the ionisation of chloro(vinyl)silicon by electrons, with its polarisability, in the gas", "formula": "C2H3ClSi", "ligands": {"vinyl": "vinyl"}, "about": "Each species is calculated as one molecule in vacuum, in its lowest form found. Molecules are chosen to fill series, and some have never been made.", "series": ["The ions of M(vinyl)Cl, in the gas", "The ions of SiClX, in the gas", "The ions of Si(vinyl)X, in the gas", "The ions of Si(vinyl)₂₋ₙClₙ, in the gas", "The ions of Si(vinyl)Clₙ, in the gas"], "method": {"structure": "The lowest form found of the neutral, a singlet, from starts that the learned potential OrbMol-v2 proposed. It was relaxed in ωB97X-D3(BJ), in PySCF.", "cross_section": "The binary-encounter-Bethe (BEB) model of Kim and Rudd (Phys. Rev. A 50, 3954), a formula with no fitted constant, on the binding and kinetic energies of Hartree–Fock orbitals from PySCF 2.15.1. Those are in def2-TZVP. The level with the largest share (95%) of the orbital that ωB97X-D3(BJ)'s ion lacks is moved to ωB97M-V's vertical ionisation energy, as is any that lies above that, and the others keep Hartree–Fock's energies, which are often too deep. The rates depend strongly on those levels, so they're rougher than the peak. It's the total over all the ions that a collision gives, but leaves out excitation followed by autoionisation. Orbitals of like energies are listed together. Atoms beyond Ne have that basis uncontracted, and SBKJC core potentials, after Huo and Kim (Chem. Phys. Lett. 319, 576). Ionisation from those cores is left out.", "on_G₀W₀'s_levels": "The same sum, on ωB97X-D3(BJ)'s orbitals in that basis, with their binding energies from PySCF's G₀W₀ (density-fitted, by analytic continuation), and with no level moved. Each estimates a band of the photoelectron spectrum, without spin–orbit coupling, though beyond about 20 eV a real band often breaks up into satellites. Levels that DFT puts deeper than 40 eV only keep DFT's energies, and are marked so. A level's make-up is Löwdin's, in the free atoms' orbitals.", "dipole_and_polarisability": "ωB97M-V without its VV10 term, in PySCF, with all electrons in x2c-TZVPPall and diffuse functions. The polarisability is the electronic part alone, from the dipole in small static fields."}, "checks_against_measurements": ["On 13 measured peak cross sections of main-group molecules (etchants, CO2 and halides of Si, Ga, Ge and Sn), BEB on Hartree–Fock's levels is off by a mean of 1.54 Å² (20.6%), and it misses the limits that were set beforehand (20% in values, 50% in their differences, and 85% of those with the right sign). Its mean signed error is -9.8%, and its largest is 3.71 Å². Its differences between related molecules are 38% off, and 10 of the 11 that are clearly not zero have the right sign. On those 13, BEB on G₀W₀'s levels is off by 22.7%, and misses the limits too. On 7 more (alcohols, oxides of nitrogen and C2H2), which are too few to judge, the two are off by 12.5% and 20.6%, or 16.1% and 19.5% with a rough value for SiMe4.", "The rates, and the cross sections away from the peak, aren't checked.", "On 240 measured photoelectron bands up to 20 eV, of 50 small closed-shell molecules with no metal (matched in order), G₀W₀ is off by a mean of 0.24 eV (1.6%) and at most 1.0 eV, which passes the limit of 3% that was set beforehand. On 58 measured first bands of closed shells, many with heavy atoms, G₀W₀ is off by a mean of 0.15 eV (1.3%) and at most 0.5 eV, which passes the limit of 3% that was set beforehand. Radicals' aren't checked.", "On 16 measured polarisabilities (of hydrides, halides, three metallocenes and OsO4), ωB97M-V is off by a mean of 0.31 Å³ (3.6%), which passes the limit of 6% that was set beforehand, as do its trends. It had no case like this one, so this counts as unchecked."], "vertical_ionisation_energy_eV": {"ωB97M-V": 8.96, "PBE0-D3(BJ)": 8.8, "r²SCAN-D4": 8.67, "B2GP-PLYP-D3(BJ)": 8.88, "CCSD(T)": 9.05}, "Hartree–Fock_orbitals_[binding_eV,kinetic_eV,electrons]": [[9.2, 17.7, 2, "moved to the ionisation energy"], [11.0, 24.8, 2], [12.5, 24.4, 2], [12.9, 21.2, 2], [13.3, 25.7, 2], [15.5, 27.7, 2], [17.1, 27.8, 2], [18.6, 21.7, 2], [21.9, 32.5, 2], [28.7, 38.3, 2], [29.6, 15.6, 2], [306.1, 435.9, 4]], "BEB_cross_section_Å²": {"10 eV": 0.248, "12 eV": 0.844, "15 eV": 2.32, "20 eV": 4.93, "30 eV": 8.44, "50 eV": 11.0, "70 eV": 11.3, "100 eV": 10.7, "200 eV": 8.18, "500 eV": 4.65, "1000 eV": 2.78}, "its_peak": {"eV": 66, "Å²": 11.3}, "BEB_rate_coefficient_for_Maxwellian_electrons_m³_per_s": {"kT = 2 eV": {"value": 4.5e-16, "with_the_methods'_highest_and_lowest_ionisation_energies": [4.3e-16, 5.2e-16]}, "kT = 3 eV": {"value": 3.2e-15, "with_the_methods'_highest_and_lowest_ionisation_energies": [3.1e-15, 3.5e-15]}, "kT = 5 eV": {"value": 1.8e-14, "with_the_methods'_highest_and_lowest_ionisation_energies": [1.8e-14, 1.9e-14]}, "kT = 10 eV": {"value": 8.8e-14, "with_the_methods'_highest_and_lowest_ionisation_energies": [8.7e-14, 9e-14]}}, "on_G₀W₀'s_levels": {"G₀W₀_levels_[binding_eV,kinetic_eV,electrons,make-up]": [[9.1, 19.6, 2, "36% Si 3p, 28% Si 3s"], [11.0, 26.7, 2, "82% C 2p"], [11.9, 24.3, 2, "75% Cl 3p"], [12.2, 21.2, 2, "77% Cl 3p"], [12.6, 25.9, 2, "41% Cl 3p, 30% C 2p"], [14.4, 29.3, 2, "47% C 2p, 25% H 1s"], [15.8, 27.2, 2, "45% C 2p, 22% Cl 3p"], [17.0, 21.2, 2, "54% C 2p"], [19.6, 32.8, 2, "33% C 2s, 28% C 2p"], [24.8, 39.5, 2, "61% C 2s"], [25.1, 14.9, 2, "78% Cl 3s"], [280.1, 435.4, 4, "99% C 1s", "DFT's"]], "BEB_cross_section_Å²": {"10 eV": 0.184, "12 eV": 0.749, "15 eV": 2.47, "20 eV": 5.37, "30 eV": 9.24, "50 eV": 12.0, "70 eV": 12.2, "100 eV": 11.6, "200 eV": 8.77, "500 eV": 4.96, "1000 eV": 2.96}, "its_peak": {"eV": 64, "Å²": 12.3}, "BEB_rate_coefficient_for_Maxwellian_electrons_m³_per_s": {"kT = 2 eV": 4.4e-16, "kT = 3 eV": 3.3e-15, "kT = 5 eV": 2e-14, "kT = 10 eV": 9.5e-14}, "agreement": "Its first level, at 9.14 eV, is 2% above ωB97M-V's vertical ionisation energy. Its peak is 8% above that on Hartree–Fock's levels, and its rate at kT = 3 eV is 3% above theirs."}, "in_ωB97M-V": {"dipole_moment_D": 2.36, "mean_polarisability_Å³": 10.7}, "atoms_in_ωB97X-D3(BJ)_Å": "Si 0.000 0.000 0.000; C -0.253 -2.509 1.006; C -0.110 -1.237 1.392; H -0.330 -3.339 1.705; H -0.298 -2.773 -0.050; H -0.067 -0.996 2.452; Cl 0.205 1.754 1.114", "run_times": ["ωB97X-D3(BJ) relaxations of a neutral species, with its vibrations, and its single points in four functionals and with spin–orbit coupling, and its ions at that structure, its Hartree–Fock orbitals and its dipole in small fields, in PySCF (7 atoms): 271 s on 4 vCPUs (AMD EPYC).", "ωB97X-D3(BJ) single points of a neutral and its cation, with the neutral's Hartree–Fock orbitals and G0W0 levels, in PySCF (7 atoms): 34 s on 4 vCPUs (Intel Xeon)."]}